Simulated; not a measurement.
{"formula": "SrCN2", "space_group": "R-3m", "property": "relaxed structure and ground state", "method": {"name": "r²SCAN", "program": "ABINIT 10.8.3", "in_general": "The crystal is relaxed with density functional theory in ABINIT, a plane-wave PAW code, using r²SCAN, a meta-GGA functional, with spin. DFT starts from a learned potential's guess (PET-MAD or PET-OMat) where that lies near the starting structure, and from the starting structure too where the guess goes far. A few collinear magnetic orders are tried wherever a moment survives, and the relaxation keeps the starting symmetry unless such an order lowers it. All this is at 0 K, for perfectly ordered crystals, without zero-point energy, spin–orbit coupling, a Hubbard U or long-range dispersion forces. ABINIT's PAW files are the JTH set, which was made with PBE.", "caveats": ["With this program's PAW files, the formation energies of some oxides, nitrides and fluorides lay 0.04 to 0.07 eV per atom from another program's in tests."]}, "structure": {"cell": {"a": 3.979, "c": 15.087}, "sites": [["Sr", "3a", 0, 0, 0], ["C", "3b", 0, 0, 0.5], ["N", "6c", 0, 0, 0.4185]], "relaxed_in": "r²SCAN", "starting_structure": "a measured one from the Crystallography Open Database", "before_relaxation": {"space_group": "R-3m", "cell": {"a": 3.973, "c": 15.028}, "sites": [["Sr", "3a", 0, 0, 0], ["C", "3b", 0, 0, 0.5], ["N", "6c", 0, 0, 0.418]]}}, "values": {"volume_Å3_per_atom": 17.24, "density_g_per_cm3": 3.07, "formation_energy_eV_per_atom": -0.994, "band_gap_eV": 3.53, "least_direct_gap_eV": 4.49, "magnetic_order": "none"}, "measured": ["Measured at an unlisted temperature: a = 3.973 Å and c = 15.028 Å (Liao and Dronskowski, Acta Crystallographica E, 2004; COD 2204347). The relaxed volume is 0.7% larger. In the measured cell, the relaxed fractional coordinates put every atom within 0.01 Å of its measured place."], "notes_on_the_results": {"notes": ["Relaxed SrCN₂: space group R-3m, 4 atoms in the primitive cell, 17.24 Å³ per atom, 3.07 g/cm³", "Neighbours: Sr has 6 N at 2.63 Å [SrN₆ octahedron, angles 82 to 98°]. C has 2 N at 1.23 Å (180° apart). N has 1 C at 1.23 Å and 3 Sr at 2.63 Å. The shortest Sr–Sr distance is 3.98 Å.", "Formation energy: −0.994 eV per atom, from fcc Sr (space group Fm-3m, ferromagnetic in r²SCAN, unlike the real metal; the moments lower it by about 8 meV per atom), graphite (space group P6_3/mmc) and N₂ molecules.", "Magnetism: no moments survive from a start with parallel spins.", "Band gap (r²SCAN): 3.53 eV, indirect, from the zone-boundary point k = (0, 0, 1.5) to Γ. The least direct gap is 4.49 eV, at a point near k = (0.02, 0, 0.67). Here k is in the reciprocal axes of the conventional cell."]}, "run_times": {"this_calculation": ["ABINIT, r²SCAN single point, 2 runs (4 atoms): 44 s (320 k-points) and 57 s (108 k-points, spin-polarised, light settings) on 16 vCPUs (Intel Xeon).", "The learned potential PET-OMat, finite-difference Hessian to precondition DFT's relaxation (4 atoms): 8 s on 4 vCPUs (Intel Xeon).", "ABINIT, r²SCAN relaxation (4 atoms, 108 k-points, 3 steps): 1.7 min on 16 vCPUs (AMD EPYC).", "ABINIT, r²SCAN single point with band energies, 2 runs (4 atoms, 196 k-points): 40 s (bands at 15 k-points) and 61 s (bands at 127 k-points) on 16 vCPUs (Intel Xeon).", "Together these used 81 vCPU-minutes."]}}